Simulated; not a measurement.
{"formula": "Fe2RhPd", "space_group": "P4/mmm", "property": "optical response and colour of a metal", "method": {"name": "r²SCAN", "program": "dft", "known_error": "In our tests on 21 metals, its reflectance near 633 nm missed the measured one by 4 percentage points in the median, but by 19 to 28 in copper, TiN and AuAl₂, and in an earlier test by 38 in VN."}, "notes": ["The spectrum is that of independent particles, without local fields or spin–orbit coupling. The free electrons' damping isn't calculated, but taken as 0.1 eV. The transitions between bands are smeared by 0.1 eV, and their lifetimes, which would smooth peaks and dips, are left out.", "A reflectance is a flat surface's at normal incidence, and the colour is that of its mirror reflection in daylight. They and ε are means over polarisations. The film is free-standing and has that mean ε, and the sunlight is AM1.5G. The sphere is far smaller than the wavelength, and a value for a range is a mean over photon energy.", "These are the figures of the magnetic order that is given, and can change much with that order. The plasma energy and colour can be far off if the moments are false.", "The lowest plasmon is taken as the first energy at which ε₁ rises through zero with an ε₂ under 2, or under 5 if that zero is sharp.", "The remaining notes are on the crystal's structure and ground state.", "r²SCAN puts the magnetic metals Cr, Fe and Co too low in energy beside many of their compounds, so one that has been made can seem unstable, most of all where that element is among its competing phases.", "r²SCAN can give a metal moments that are too large, or that the real one lacks, and can choose the wrong order."], "caution": "The crystal's structure or ground state is in some doubt; see the notes after the results.", "structure": {"cell": {"a": 4.003, "c": 3.402}, "sites": [["Fe", "2e", 0, 0.5, 0.5], ["Rh", "1a", 0, 0, 0], ["Pd", "1c", 0.5, 0.5, 0]], "relaxed_in": "r²SCAN", "starting_structure": "a calculated one from the Alexandria database"}, "values": {"unscreened_plasma_energy_of_free_electrons_eV": 6.11, "least_unscreened_plasma_energy_over_polarisations_eV": 5.88, "polarisation_of_plasmon_and_onset": "along c", "lowest_plasmon_eV": null, "interband_onset_eV": null, "reflectance_percent": {"450 nm": 60, "550 nm": 60, "633 nm": 57, "650 nm": 57}, "permittivity_at_633_nm": {"ε1": 3.5, "ε2": 28}, "interband_ε2": {"0.5 eV": 25, "0.75 eV": 15, "1 eV": 19, "1.25 eV": 18, "1.5 eV": 24, "2 eV": 28, "3 eV": 17, "5 eV": 6.3}, "colour_CIELAB": {"L*": 82, "a*": -2, "b*": -1, "C*": 2}, "sunlight_absorbed_by_an_opaque_piece_percent": 38, "daylight_through_a_10_nm_film_percent": 15, "width_of_hyperbolic_range_eV": 0.0, "absorption_of_a_small_sphere_in_water_um2_per_um3": {"400 to 700 nm": 11, "700 to 1350 nm": 5.7}, "mean_interband_ε2_from_800_to_2500_nm": 19}, "ground_state": {"method": "r²SCAN", "program": "dft", "energy_above_hull_meV_per_atom": 67, "magnetic_order": "ferromagnetic"}, "notes_on_the_results": {"notes": ["The free electrons' plasma energy is 6.11 eV (5.9 across c and 6.5 along c). The plasmon is given for light polarised along c, where the crystal conducts best. That polarisation's ε₁ first rises through zero at 1.57 eV, but with an ε₂ of 17 that is too damped to count as a plasmon. That polarisation has no plasmon up to 24 eV.", "Up to 8 eV, the mean ε₂ of the transitions between bands has a local peak of 28 at 2.1 eV. For light polarised along c, the ε₂ of the transitions between bands is already over 1 at 0.3 eV, the lowest energy that is looked at, so no onset is given.", "At 633 nm, depending on the polarisation, it reflects 58% across c and 55% along c, a contrast of 4 points by the unrounded values.", "The absorption of a small sphere of it in water has no strong, clear peak between 0.5 and 5 eV, but rises to 84 μm² per μm³ by 5 eV. The sphere's plasmon needs ε₁ near −3.5 and a small ε₂.", "From 1.20 eV to 1.56 eV, ε₁ is negative for one polarisation and positive for another, and that is the widest of several such stretches. But to count as hyperbolic it has to be larger in size than ε₂ in both, and no such range is 0.05 eV wide. Within that stretch it comes nearest at 1.29 eV, where ε is 4.9 + 23i across c and −4.2 + 18i along c.", "The remaining notes are on the crystal's structure and ground state.", "The ground state leaves out spin–orbit coupling, which is strong on Rh, and can change or remove the moments, and with them the order and any gap."]}, "run_times": {"this_property": ["r²SCAN single point with independent-particle optics (4 atoms, 3,744 k-points, 1,872-point k-mesh for the optics, 76 bands, k·p interpolation between the k-points, spin-polarised): 3.1 min on 4 vCPUs (Intel Xeon)."]}}